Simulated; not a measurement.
{"formula": "SrZrN2", "space_group": "P4/nmm", "property": "band gap", "method": {"name": "HSE06, without phonons or spin–orbit coupling, but for the values that name the coupling", "program": "dft", "known_error": "In our tests on 150 semiconductors to which it gave 1 to 4 eV, HSE06 missed the measured gap by 0.3 eV on average, and was up to about 1 eV too narrow in ionic ones."}, "values": {"band_gap_eV": 2.31, "gap_type": "direct", "valence_top_at": "Γ", "conduction_bottom_at": "Γ", "least_direct_gap_eV": 2.31, "band_gap_with_spin_orbit_eV": 2.29}, "structure": {"origin_choice": 2, "cell": {"a": 4.056, "c": 8.275}, "sites": [["Sr", "2c", 0.25, 0.25, 0.3579], ["Zr", "2c", 0.25, 0.25, 0.9052], ["N", "2a", 0.75, 0.25, 0], ["N", "2c", 0.25, 0.25, 0.6626]], "relaxed_in": "r²SCAN", "starting_structure": "a calculated one from the Materials Project"}, "ground_state": {"method": "r²SCAN", "program": "dft", "energy_above_hull_meV_per_atom": 0, "band_gap_eV": 1.7, "magnetic_order": "none"}, "notes_on_the_results": {"notes": ["The gap with spin–orbit coupling is HSE06's, less the 0.02 eV that the coupling takes from the gap in r²SCAN on this structure."]}, "run_times": {"this_property": ["HSE06 single point with band energies (8 atoms, 64 k-points, bands at 1 k-point): 14 s on 16 vCPUs (AMD EPYC).", "r²SCAN+SOC single point with band energies (8 atoms, 64 k-points, with a search for the band edges over many further k-points): 8 s on 16 vCPUs (AMD EPYC).", "Together these used 5.9 vCPU-minutes.", "Of these, the runs added for a study of the band edges with spin–orbit coupling (methods run: r²SCAN+SOC) used 2.1 vCPU-minutes.", "A calculation may also rest on runs that weren't added for it."]}}